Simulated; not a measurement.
{"formula": "Ti2GaC", "space_group": "P6_3/mmc", "property": "electric field gradients and quadrupole couplings", "method": {"name": "r²SCAN", "program": "dft", "known_error": "In our tests on 74 crystals, 83 quadrupole couplings of various elements lay typically 10% from the measured ones, and within 25% four times in five, though small ones can be far off."}, "notes": ["The gradients are for atoms at rest. Vzz is the tensor's principal value of largest size. A coupling is the size of eQVzz/h, for the isotope's tabulated quadrupole moment Q (Stone, IAEA, INDC(NDS)-0833, 2021)."], "caution": "Some of these results are doubtful; see the notes after them.", "structure": {"cell": {"a": 3.068, "c": 13.356}, "sites": [["Ti", "4f", "1/3", "2/3", 0.5855], ["Ga", "2c", "1/3", "2/3", 0.25], ["C", "2a", 0, 0, 0]], "relaxed_in": "r²SCAN", "starting_structure": "a calculated one from the Materials Project"}, "values": {"sites": {"Ti": {"Vzz_1e21_V_per_m2": 2.01, "asymmetry": 0.0, "isotope": "49Ti", "quadrupole_coupling_size_MHz": 12.0, "highest_NQR_line_MHz": 2.57}, "Ga": {"Vzz_1e21_V_per_m2": -15.8, "asymmetry": 0.0, "Vzz_axis": "along c", "isotope": "69Ga", "quadrupole_coupling_size_MHz": 65.3, "highest_NQR_line_MHz": 32.7}, "C": {"Vzz_1e21_V_per_m2": 0.26, "asymmetry": 0.0}}}, "ground_state": {"method": "r²SCAN", "program": "dft", "energy_above_hull_meV_per_atom": 0, "magnetic_order": "none"}, "notes_on_the_results": {"notes": ["By Löwdin's projections, Ga's p orbital along the axis of Vzz holds 1.08 electrons, and the two across it 0.66 each on average. These counts move charge from anions to cations, so they compare only between sites with like neighbours, and to about 0.03 electron. They can explain a change of tens of percent in a gradient, but no smaller one.", "At Ti and C, a coarser mesh of k-points may change the gradient by up to a quarter, or by 0.04 × 10²¹ V/m² where it is small."]}, "run_times": {"this_property": ["r²SCAN single point with electric field gradients (8 atoms, 4,374 k-points): 6 s on 16 vCPUs (AMD EPYC).", "r²SCAN single point with electric field gradients (8 atoms, 2,205 k-points): 9 s on 4 vCPUs (AMD EPYC).", "r²SCAN single point (8 atoms, 1,024 k-points): 7 s on 4 vCPUs (AMD EPYC).", "Together these used 2.7 vCPU-minutes."]}}